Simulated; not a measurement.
{"property": "adsorption energy", "adsorbate": "SiCl4", "adsorbate_name": "silicon tetrachloride", "adsorbate_formula": "Cl4Si", "surface": "bare IrO₂(110)", "series": ["Adsorption of the chlorosilanes on bare IrO₂(110), changing the number of Cl", "Adsorption of the compounds MCl4 on bare IrO₂(110), changing the central atom M", "Adsorption of SiCl4 on the bare (110) faces of rutile oxides, changing the metal"], "definition": "The energy of the slab with one adsorbate, less those of the relaxed clean slab and the free adsorbate, so that a negative one means binding. It has no zero-point, thermal or spin–orbit term.", "method": "Plane-wave PAW DFT, with a dipole correction and Gaussian smearing of 0.2 eV, extrapolated to none. r²SCAN+rVV10 relaxed the slabs at a cutoff of 570 eV with a shifted 2×2 mesh, and their energies are single points with a Γ-centred 3×3 mesh. rev-vdW-DF2 and vdW-DF2 each relaxed the lowest structure and its references again, with no search of its own (so a looser form may be lower in it) and with the slab scaled to its own lattice, at 510 eV (570 for vdW-DF2). The free adsorbate is in a box, at Γ with 0.01 eV of smearing. The DFT code's cutoffs are the middle of a smooth edge, and its single points have its search for lower electronic states. The slab's runs have no spin.", "slab": "The slab was cut from the bulk crystal, with 3 trilayers. The lowest is held at the bulk's places. Its cell has 72 O and 36 Ir, and one adsorbate on one side, which is 0.83 per nm².", "search": "The learned potential PET-MAD with D3 and another learned potential proposed poses from 208 starts and 48 further moves. DFT took a few steps in 11 trials, and went on to relax 3. The search was for the whole molecule, and didn't look for its reactions, whose products may lie much lower. Starts were put in contact, so a barrier may lie between the gas and a structure here.", "known_errors": "Against 5 measured energies of small molecules on RuO₂, IrO₂ and TiN, r²SCAN+rVV10 failed our check. It missed them by 0.47 eV on average (41% of their mean), mostly binding too strongly. The other methods' errors in the energies were 31% in rev-vdW-DF2, 17% in vdW-DF2 and 36% in RPBE. None of those adsorbates had Cl or Si. Against the RPA on its own structures, on Cu, Ru, Mo and TiN, r²SCAN+rVV10 bound molecules more strongly by 0.42 eV on average (44%, in 38 cases), and atoms and radicals by 0.45 eV (12%, in 17). rev-vdW-DF2 did so by 21% and 13%. In 70 random cases, two searches that were at least as thorough as this one differed by over 0.05 eV in five (by up to 1.2 eV, or about 50%), and in a sixth only one of them found a minimum with the molecule whole. So a lower structure is missed in a few per cent or more. In 25 cases, 1.3 to 2 times the area moved the energy by 0.02 eV on average (1%), and 0.19 at most. On ten metallic faces two more held layers moved CO's and O's energies by 0.06 eV on average (2%), and by 0.13 at most.", "notes": ["This thin slab shears by about 0.2 Å across its rows, which a thick one may not."], "adsorption_energy_eV": {"r²SCAN+rVV10": -1.77, "rev-vdW-DF2": -1.48, "vdW-DF2": -1.11}, "agreement": "The 3 functionals agree on the sign. They span 0.66 eV, or 37% of r²SCAN+rVV10's value.", "lower_product_from_another_start": {"about": "So in r²SCAN+rVV10 the whole adsorbate is at best metastable. The barrier to this wasn't calculated and may be high, and other products may lie lower.", "binding": "It is split into Cl3Si (bonded to the surface's Ir and O) and Cl (bonded to the surface's Ir). Within the adsorbate 1 Si–Cl bond opened.", "energy_from_the_same_zero_eV": {"r²SCAN+rVV10": -4.02, "rev-vdW-DF2": -3.51, "vdW-DF2": -3.15}}, "log10_of_the_desorption_rate_per_s": {"about": "Only an estimate, which takes the binding energy for the barrier. Its prefactor of 1e16 per second is assumed, and could be off by two or three powers of ten. Each 0.1 eV of error in the energy is about another, and r²SCAN+rVV10 mostly binds too strongly, so the true rate is probably higher, and may lie outside the range. A reaction may come first.", "150 °C": {"r²SCAN+rVV10": -5, "range_over_the_functionals": [-5, 3]}, "300 °C": {"r²SCAN+rVV10": 0, "range_over_the_functionals": [0, 6]}}, "in_r²SCAN+rVV10": {"geometry": {"about": "A bond here is a distance within 0.4 Å of the sum of two covalent radii, or 0.3 Å with H.", "binding": "2 of its Cl are each bonded to 1 Ir of the surface.", "bonds_to_the_surface": {"adsorbate Cl (which had bonds to 1 Si) to surface Ir (which had 5 O among its neighbours)": {"ang": [2.44, 2.44], "bond_index_ICOBI": [0.3, 0.3]}}, "height_of_its_lowest_Cl_over_the_outermost_O_ang": 1.22, "its_most_changed_bonds_free_and_adsorbed_ang": {"Si–Cl": [[2.022, 2.074], [2.022, 2.074], [2.022, 1.98], [2.022, 2.008]]}, "largest_move_in_the_slab_but_for_H_ang": {"O": 0.1}, "shortest_distance_to_its_periodic_images_ang": 8.74}, "parts_of_the_energy_eV": {"straining_the_slab": 0.13, "straining_the_adsorbate": 0.11, "joining_the_two_in_those_shapes": -2.01}, "rVV10's_term_within_the_whole_eV": -0.56, "bader_charges_e": {"net_on_the_adsorbate's_atoms": 0.26, "at_its_closest_bonds_before_and_after": {"adsorbate Cl (which had bonds to 1 Si)": [-0.76, -0.65], "surface Ir (which had 5 O among its neighbours)": [1.64, 1.65]}}, "dipole_of_the_free_adsorbate_debye": 0.0, "work_function_clean_and_covered_eV": [6.08, 4.98], "d_band_centre_of_the_clean_site_from_the_fermi_level_eV": {"Ir": -1.92}, "vibrations": {"about": "Harmonic and unscaled. The slab is fixed but for atoms bonded to the adsorbate (unless 6.5 or more times as heavy as their partner), so some modes are partly the slab's. The zero-point change is with all of it fixed. The adsorbed list has only modes with over 12% of their kinetic energy on the adsorbate. Modes against the surface are rough, and those under 100 cm⁻¹ aren't listed.", "free_per_cm": [614, 611, 611, 416, 218, 218, 218, 145, 145], "adsorbed_per_cm": [658, 590, 527, 398, 282, 263, 251, 215, 193, 170, 168, 109, 105], "change_of_zero_point_energy_on_adsorption_eV": 0.03}, "other_relaxed_structures": [{"binding": "1 of its Cl is bonded to 1 Ir of the surface.", "closest_bonds": ["adsorbate Cl (which had bonds to 1 Si) to surface Ir (which had 5 O among its neighbours), 2.42 Å"], "energy_from_the_same_zero_eV": -1.27}], "structure": {"about": "In Å, from the slab's nearest atom, with z along the outward normal.", "cell_ang": [[11.395, 0.0, 0.0], [-4.374, 10.522, 0.0], [0.0, 0.0, 30.0]], "adsorbate": ["Si 1.54 -0.54 3.45", "Cl -0.22 -0.14 2.43", "Cl 2.63 1.09 3.76", "Cl 0.96 -1.41 5.16", "Cl 2.59 -2.01 2.43"], "nearest_atoms_of_the_slab": ["Ir 0.00 0.00 0.00", "Ir 2.63 -1.76 0.00", "O 3.28 -3.65 -0.01", "O -2.00 -0.13 -0.01", "O 1.77 2.65 1.21", "O 4.40 0.90 1.21", "O 4.63 -1.63 0.08", "O -0.65 1.89 0.08", "O 0.64 -1.89 -0.04", "O -1.75 -2.62 1.21", "O 0.88 -4.38 1.21", "O 1.99 0.14 0.07", "Ir 3.07 1.76 0.04"]}}, "as_the_other_functionals_relaxed_it": {"rev-vdW-DF2": {"lattice_longer_by_percent": 0.6, "bond_from_its_Cl_to_Ir_ang": 2.46}, "vdW-DF2": {"lattice_longer_by_percent": 3.3, "bond_from_its_Cl_to_Ir_ang": 2.63}}, "orbital_levels_from_the_vacuum_eV": {"about": "An empty level within 1.2 eV of the vacuum is left out.", "r²SCAN+rVV10": {"free_adsorbate": {"highest_filled": -8.47, "lowest_empty": -1.39}}}, "runs_below": "They are those on the slab with its adsorbate, and any that ran out of memory. The references' had like inputs, and are left out with their warnings. The first steps were stopped after six on purpose, which the DFT code can call a failure.", "run_times": ["relaxations with a learned potential, and not DFT (113 atoms): 27 s on one shared H100.", "search for poses with the learned potential PET-MAD-S 1.6.0 and D3 (113 atoms): 1,335 s on 16 vCPUs (AMD EPYC).", "r²SCAN+rVV10 first steps from several poses in the DFT code, 4 runs (113 atoms): 188 to 726 s each on 8 vCPUs (AMD EPYC).", "r²SCAN+rVV10 relaxation, 3 runs (113 atoms): 155 to 391 s each on 8 vCPUs (AMD EPYC).", "r²SCAN+rVV10 forces at displaced structures, for vibrations, in the DFT code (113 atoms): 4,439 s on 8 vCPUs (AMD EPYC).", "r²SCAN+rVV10 single point, 3 runs (113 atoms): 297 to 712 s each on 16 vCPUs (AMD EPYC).", "rev-vdW-DF2 relaxation, 2 runs (113 atoms): 240 to 313 s each on 8 vCPUs (AMD EPYC).", "rev-vdW-DF2 single point, 2 runs (113 atoms): 80 to 109 s each on 16 vCPUs (AMD EPYC).", "vdW-DF2 relaxation, 2 runs (113 atoms): 424 to 573 s each on 8 vCPUs (AMD EPYC).", "vdW-DF2 single point, 2 runs (113 atoms): 124 s each on 16 vCPUs (AMD EPYC)."]}